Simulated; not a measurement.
{"film": "amorphous InGaZnO₄ (cooled at 270 K/ps)", "defect": "one H in an oxygen vacancy", "series": "Single H atoms in oxygen vacancies in amorphous InGaZnO₄ (cooled at 270 K/ps), from site to site", "method": "Plane-wave PAW DFT in our DFT code, at the one k-point (¼, ¼, ¼) and at the film's own fixed lattice. r²SCAN found the structures, with the middle of a smooth cutoff at 330 eV in the searches and then at 540 eV. HSE06, DD-PBE0 and HISS are single points at those structures, at 510 eV. DD-PBE0 has 1/ε∞ = 0.279 of exact exchange, by the film's calculated ε∞, and HISS is a double range-separated hybrid. An even number of electrons was relaxed without spin, and then tested for a lower magnetic state in r²SCAN, but in the hybrids only at saddles with a narrow gap. \"HSE06, relaxed\" is no single point, but has each structure converged again in HSE06. At each charge DFT relaxed starting structures about the site, and for a full shell that stayed there a learned potential proposed more. The lowest form at the site was taken, which needn't be the lowest in the cell. Where hops were searched, it then settled, step by step, into any lower minimum that it reaches with its electrons kept, either over less than 0.2 eV or, if that minimum is no hop away, by a way no higher than its lowest hop. Values are for the settled form unless they say otherwise. Only forms with the H on metal were searched, and a hydroxyl beside trapped electrons may lie lower. Further electrons count as the defect's if a metal within 4.2 Å of the H has a good share of them, so their trap may be a new bond beside it. Some starts at −1 moved metals or an O by 1 to 3 Å to make room for one, and how fast such a form arises is unknown. The learned potential followed up only the first round of those starts, and only where that gave a new or lower form. A formation energy has the Fermi level at the conduction edge, counts O from ½O₂ and H from ½H₂ at rest, and has Kumagai and Oba's correction for a charge's images. A level (q/q′) is the Fermi level at which those charges tie. Levels are counted from the same method's conduction edge in the perfect cell, with its atoms at rest, so a negative one is in the gap and a positive one in the band. That edge is at Γ, from a 2×2×2 mesh. Electrons that spread over more than a quarter of the atoms are the band's, and give no value. Atoms' shares and charges, lengths and harmonic wavenumbers are r²SCAN's. A free energy adds the ideal gas and three modes for each atom that comes or goes, and no other change in the film's vibrations or edges. To see whether the glass itself had relaxed, each full shell's form was undone, with any missing O put back in the best of up to 25 holes. A form one hop away wasn't, and may include such a gain. It's the end of one of the lowest few hops, and others may end lower. In, Ga and Zn count as bonded to O within 2.65, 2.35 and 2.5 Å, and to H within 2.45, 2.2 and 2.25. A bond to O is broken or made if it passes that by 0.15 Å on both sides. Coordinates are in Å from the O, the vacant site, the H or the middle of two H.", "film's_making": "The film is modelled by 8 cubic, periodic and stoichiometric cells of 168 atoms, with no surface and no hydrogen of their own. A learned potential cooled each from a melt, at 270 K/ps from 1,900 to 700 K, at no pressure. r²SCAN relaxed the cells to zero pressure, though a cube keeps a shear stress of about 1 GPa, and aged them: it put a vacancy (neutral, and +2) or a proton at each O, or a hydride beside each metal atom, relaxed, undid that and relaxed again, and kept any form that was over 0.04 eV lower with no O–O or metal–metal bond. A wider search can still find lower ones. A sputtered or ALD film isn't made so, and its structure may differ.", "known_errors": "At 34 sites r²SCAN's search was repeated with twice the effort and another seed. Of their 60 forms, 49 kept their energy within 0.05 eV. Seven came out lower, by up to 0.4 eV (about 30% of r²SCAN's gap), and four higher, by up to 0.75. Forms in five compositions were relaxed again in cells eight times as large, in r²SCAN at the lower cutoff and with no new search. Some bare vacancies then gave their electrons to the band, and fell by 0.4 to 1.5 eV (30% of r²SCAN's gap or more), so the small cell can hold forms that a film wouldn't. They were all three neutral ones whose filled level lay within 0.3 eV of the conduction edge, three of 13 from there to 0.7, and seven of nine at +1 within 0.6, but none of 13 deeper forms. With electrons kept at the defect, 39 levels moved by 0.05 eV (root mean square; 4% of that gap), and 81 formation energies by 0.06, but 20 others, in which more than five atoms move over 0.5 Å, by 0.18 (15%). At the same structures, 16 r²SCAN levels differed in VASP by 0.04 eV, and 40 formation energies by 0.07 (root mean squares; 3 and 5% of the gap). From each method's conduction edge, 29 levels lay on average 0.57 eV higher in r²SCAN than in the RPA with G₀W₀'s edge, and 0.40 higher in HSE06 (19 and 14% of G₀W₀'s gap). DD-PBE0's and HISS's differed from the RPA's by 2 and 5% of it (root mean squares), though their gaps are 17% wider. Those tests were made before starts that rearrange the film were added at −1. With about twice the starts, that form's energy then stayed within 0.05 eV at 11 of 16 sites, fell at two, by up to 0.7 eV (about half of r²SCAN's gap), and rose at three, by up to 0.5. In cells eight times as large, 20 forms with two electrons trapped beside one H were relaxed again too. Five of the nine whose filled level lay over r²SCAN's conduction edge or within 0.3 eV of it gave them to the band, but none of 11 deeper ones. With their electrons kept, their levels moved by 0.05 eV (root mean square; 3% of r²SCAN's gap). ", "lab_check": "We found no measured thermodynamic level or formation energy of this defect in an amorphous film, so those and their trends with composition are unchecked. In crystalline ZnO, r²SCAN makes H on an O site a shallow donor, as is observed. Five of hydrogen's harmonic wavenumbers in crystalline ZnO and In₂O₃ were 5.3% from measured ones in r²SCAN (root mean square, with the stretches' anharmonicity taken out), which just misses our bar of 5%. This defect's two were 8% low and 5% high. HSE06's gap of amorphous InGaZnO₄ is 21% under measured ones, and DD-PBE0's and HISS's are 8 to 9% over.", "cell": {"atoms": "In24 Ga24 Zn24 O96", "side_Å": 12.9, "film's_density_g/cm³": 5.75}, "site": "cell 7, site 73 (In2Ga2), an O that was chosen at random, apart from its cell's others", "that_O_in_the_perfect_film": {"its_metals_(and_how_many_O_each_has)": "Ga at 1.90 Å (5 O), Ga at 2.04 Å (5 O), In at 2.12 Å (6 O), In at 2.30 Å (6 O)", "Bader_charge_e": -1.31, "electron's_potential_energy_over_the_mean_at_O_eV": -0.1, "atoms_within_3.5_Å_xyz": "O 0.00 0.00 0.00; Ga 1.25 1.42 -0.17; Ga 0.52 -1.19 -1.57; In -0.93 -1.33 1.36; In -1.86 1.28 -0.40; O 1.28 0.57 -1.96; O -0.61 -2.46 -0.68; O -2.61 -0.67 0.24; O -0.09 2.67 -0.69; O 0.99 1.98 1.74; O -1.31 0.01 2.92; O 0.85 -2.48 1.85; O -2.09 0.61 -2.47; O 3.16 -0.70 0.98"}, "cell's_gap_eV": {"r²SCAN": 1.48, "HSE06": 2.6, "DD-PBE0": 3.58, "HISS": 3.5, "HSE06, relaxed": 2.66}, "calculated_static_permittivity_in_the_correction": 12.3, "charges": [{"charge": "+1", "starting_structures": "24", "hydrogen_is": "H on metal", "hydrogen": [{"nearest_O_Å": 2.417, "its_metals": "Ga at 1.71 Å (4 O), In at 1.97 Å (5 O)", "Bader_charge_e": -0.5}], "from_the_chosen_site_Å": 0.55, "film's_change": {"furthest_move": "Ga by 0.32 Å"}, "atoms_within_3.5_Å_xyz": "H 0.00 0.00 0.00; Ga 0.92 1.36 -0.47; In -1.16 -1.29 0.92; O 0.90 0.37 -2.21; O 0.65 2.02 1.36; Ga 0.32 -1.43 -2.23; O -0.84 -2.36 -1.13; O -0.42 2.55 -1.10; O -2.78 -0.55 -0.23; In -2.33 1.44 -0.91; O 0.57 -2.50 1.39; O -1.58 0.02 2.48; O 2.88 -0.74 0.52; In 0.16 0.91 3.00; O 2.71 1.88 -0.50", "H's_wavenumbers_cm⁻¹": [1595, 867, 541], "formation_energy_eV": {"r²SCAN": 3.22, "HSE06": 3.2, "DD-PBE0": 3.63, "HISS": 3.75, "HSE06, relaxed": 3.22}, "of_which_the_images'_correction_in_r²SCAN_eV": 0.12, "to_add_for_a_free_energy_eV": {"for its H, against 0.05 bar of H₂": {"100 °C": 0.3, "250 °C": 0.42}, "note": "Those two gases can't be in equilibrium together. In H₂, water sets a far lower potential for O, which wasn't calculated."}}, {"charge": "0", "starting_structures": "10, of which 7 gave electrons to the conduction band and 1 trapped their charge elsewhere in the film", "hydrogen_is": "H on metal", "hydrogen": [{"nearest_O_Å": 2.462, "its_metals": "Ga at 1.62 Å (4 O)", "Bader_charge_e": -0.46}], "trapped_electrons": {"of_the_highest_filled_level": "In with 3 O has 38% (and gains 0.63 e)"}, "from_the_chosen_site_Å": 0.44, "film's_change": {"furthest_move": "O by 2.44 Å", "move_over_0.5_Å": "5 O, 2 In and 2 Zn", "bonds_broken": "3 In–O and 2 Zn–O", "bonds_made": "2 In–O, 1 Ga–O and 1 Zn–O"}, "trapped_electrons'_Kohn–Sham_level_eV": {"r²SCAN": -0.51, "HSE06": -1.1, "DD-PBE0": -2.0, "HISS": -1.7}, "formation_energy_eV": {"r²SCAN": 4.98, "HSE06": 4.83, "DD-PBE0": 4.88, "HISS": 5.24}}, {"charge": "−1", "starting_structures": "117, of which 71 gave electrons to the conduction band, 11 trapped their charge elsewhere in the film and 3 went to another place or bonding", "hydrogen_is": "H on metal", "hydrogen": [{"nearest_O_Å": 2.452, "its_metals": "Ga at 1.60 Å (4 O)", "Bader_charge_e": -0.45}], "trapped_electrons": {"of_the_highest_filled_level": "In with 3 O has 31% (and gains 1.01 e), Zn with 3 O has 9% (and gains 0.16 e)", "closest_of_those_metals": "In–Zn at 2.79 Å, against 3.65 in the perfect film"}, "from_the_chosen_site_Å": 0.42, "film's_change": {"furthest_move": "O by 2.49 Å", "move_over_0.5_Å": "5 O, 2 In and 1 Zn", "bonds_broken": "3 In–O and 2 Zn–O", "bonds_made": "2 In–O, 1 Ga–O and 2 Zn–O"}, "atoms_within_3.5_Å_xyz": "H 0.00 0.00 0.00; Ga 0.84 1.33 -0.30; O 0.90 0.51 -2.23; Ga 0.37 -1.28 -2.23; O 0.53 2.04 1.53; In -2.28 1.37 -0.64; O -2.70 -0.55 0.24; O -0.47 2.58 -0.93; O -0.98 -2.24 -1.50; O 0.53 -1.17 2.66; In -1.69 -0.79 2.38; O 2.90 -0.82 0.60; O 2.63 1.90 -0.30; Ga 1.93 -2.15 1.59; O 0.68 -3.16 0.74; In 0.70 0.92 3.22", "H's_wavenumbers_cm⁻¹": [1735, 872, 513], "trapped_electrons'_Kohn–Sham_level_eV": {"r²SCAN": -0.38, "HSE06": -0.99, "DD-PBE0": -1.86, "HISS": -1.5, "HSE06, relaxed": -1.02}, "formation_energy_eV": {"r²SCAN": 4.9, "HSE06": 4.52, "DD-PBE0": 4.18, "HISS": 4.66, "HSE06, relaxed": 4.48}, "of_which_the_images'_correction_in_r²SCAN_eV": 0.09, "to_add_for_a_free_energy_eV": {"note": "Those two gases can't be in equilibrium together. In H₂, water sets a far lower potential for O, which wasn't calculated."}}], "level_(+1/−1)_from_the_conduction_edge_eV": {"r²SCAN": 0.84, "HSE06": 0.66, "DD-PBE0": 0.27, "HISS": 0.45, "HSE06, relaxed": 0.63}, "stable_charge_at_the_conduction_edge,_before_any_hop": {"r²SCAN": "+1", "HSE06": "+1", "DD-PBE0": "+1", "HISS": "+1", "HSE06, relaxed": "+1"}, "those_methods_agree_on_it": true, "formation_energy_of_this_site's_vacancy_with_no_H,_before_any_settling_elsewhere,_by_charge_eV": {"+2": {"r²SCAN": 2.62, "HSE06": 2.71, "DD-PBE0": 3.52, "HISS": 3.51, "HSE06, relaxed": 2.75}, "0": {"r²SCAN": 4.02, "HSE06": 3.85, "DD-PBE0": 3.96, "HISS": 4.37, "HSE06, relaxed": 3.79}}, "energy_of_filling_it_from_H₂,_for_each_H,_with_electrons_at_the_conduction_edge_eV": {"from charge 0 to +1": {"r²SCAN": -0.8, "HSE06": -0.65, "DD-PBE0": -0.32, "HISS": -0.62, "HSE06, relaxed": -0.56}, "from charge +2 to +1": {"r²SCAN": 0.6, "HSE06": 0.49, "DD-PBE0": 0.11, "HISS": 0.24, "HSE06, relaxed": 0.47}}, "notes": ["At charge 0, in relaxed HSE06, the electrons lie in the conduction band, so there is no value.", "At charge 0, in r²SCAN, the highest filled level lies over the conduction edge or within 0.6 eV of it, so in a larger cell the band may take its electrons.", "At charge 0, the program warns of gap_may_close in relaxed HSE06.", "At charge 0, relaxing in HSE06 led to another structure, with a move of 1.4 Å, so that has no value.", "At charge −1, the film doesn't go back once the defect is undone, but in r²SCAN stays 0.37 eV over where it began."], "note_on_the_runs": "A run of rough relaxations has up to four, with the time of all and the steps of the longest.", "run_times": ["rough r²SCAN relaxations of a search, in our DFT code, 13 runs (168 atoms): 44 to 327 s each on 8 vCPUs (AMD EPYC, Intel Xeon).", "relaxations with a learned potential, and not DFT, 2 runs (168 atoms): 7 to 8 s each on one shared H100.", "rough r²SCAN relaxations of a search, in our DFT code, 59 runs (168 atoms): 173 to 2,039 s each on 4 vCPUs (AMD EPYC, AMD EPYC 9755, Intel Xeon).", "r²SCAN relaxation and single point, in our DFT code, 5 runs (168 atoms): 185 to 584 s each on 8 vCPUs (AMD EPYC, AMD EPYC 9755, Intel Xeon).", "single points in HSE06, DD-PBE0, HISS, with the search for lower states, in our DFT code, 3 runs (168 atoms): 40 to 137 s each on one H100.", "HSE06 relaxation and single point, in our DFT code, 3 runs (168 atoms): 31 to 58 s each on one H100.", "single points in HSE06, DD-PBE0, HISS, with the search for lower states, in our DFT code, 2 runs (168 atoms): 37 to 38 s each on one H200.", "HSE06 relaxation and single point, in our DFT code, 2 runs (168 atoms): 21 s each on one H200.", "r²SCAN force constants by finite differences, in our DFT code, 3 runs (168 atoms): 205 to 381 s each on 8 vCPUs (AMD EPYC, AMD EPYC 9755).", "the molecule O₂ in each method, in our DFT code (2 atoms): 69 s on one H200.", "the molecule H₂ in each method, in our DFT code (2 atoms): 52 s on one H200.", "r²SCAN relaxation and single point, in our DFT code (168 atoms): 13 s on one H200.", "single points in r²SCAN, HSE06, DD-PBE0, HISS, with the search for lower states, in our DFT code (168 atoms): 123 s on one H200.", "single points in HSE06, with the search for lower states, in our DFT code (168 atoms): 37 s on one H200."]}